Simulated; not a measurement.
{"formula": "Hf4Co2Zn5", "space_group": "P2/m", "property": "plasma frequency and Fermi velocity", "method": {"name": "r²SCAN", "program": "The DFT code and BoltzTraP2 26.3.1", "known_error": "In our tests on 28 metals, its plasma frequencies missed the measured ones by 13% in the median and were mostly too high, most of all in the magnets Fe and FeSn, at 1.7 and 2.6 times the measured."}, "notes": ["BoltzTraP2 interpolated the bands from 2985 irreducible k-points. The sums over the Fermi surface are at 300 K, without spin–orbit coupling. The plasma frequency is Drude's, unscreened. All electrons are taken to have one mean free path λ, which isn't calculated. Correlations that make electrons heavier are left out.", "These are the figures of the magnetic order that is given, and can change much with that order.", "The remaining notes are on the crystal's structure and ground state.", "r²SCAN puts the magnetic metals Cr, Fe and Co too low in energy beside many of their compounds, so one that has been made can seem unstable, most of all where that element is among its competing phases.", "r²SCAN can give a metal moments that are too large, or that the real one lacks, and can choose the wrong order."], "values": {"plasma_frequency_eV": 2.8, "rms_fermi_velocity_1e5_m_per_s": 3.05, "resistivity_times_mean_free_path_1e-16_ohm_m2": 20.7, "lowest_plasma_frequency_eV": 2.27, "highest_plasma_frequency_eV": 3.46, "resistivity_times_mean_free_path_along_best_axis_1e-16_ohm_m2": 15.7, "resistivity_times_mean_free_path_along_worst_axis_1e-16_ohm_m2": 26.9}, "structure": {"cell": {"a": 6.733, "b": 3.134, "c": 8.657, "beta": 92.89}, "sites": [["Hf", "2m", 0.2649, 0, 0.551], ["Hf", "2m", 0.3412, 0, 0.1391], ["Co", "2n", 0.4356, 0.5, 0.3579], ["Zn", "1b", 0, 0.5, 0], ["Zn", "2n", 0.0548, 0.5, 0.3071], ["Zn", "2n", 0.3002, 0.5, 0.8438]], "relaxed_in": "r²SCAN", "starting_structure": "a calculated one, made by putting other elements into a structure from the Materials Project or the Crystallography Open Database and relaxing it with the learned potential PET-OMat"}, "ground_state": {"method": "r²SCAN", "program": "dft", "energy_above_hull_meV_per_atom": 87, "magnetic_order": "antiferromagnetic"}, "notes_on_the_results": {"notes": ["The plasma frequency is 3.46 eV along b, 2.53 at 9° from c and 2.27 at 9° from the normal to the bc plane, with a root mean square of 2.80. On their own k-mesh, these sums have 0.54 states per eV and atom at the Fermi level.", "The resistivity times λ is 15.7 × 10⁻¹⁶ Ω m² along b, 22.9 at 17° from c and 26.9 at 17° from the normal to the bc plane, with a harmonic mean of 20.7."]}, "run_times": {"this_property": ["r²SCAN single point with band energies, 17 runs (22 atoms, 240 k-points, spin-polarised): from 80 s (bands at 65 k-points) to 4.9 min (bands at 427 k-points) on 16 vCPUs (AMD EPYC), summing to 61 min.", "BoltzTraP2, band interpolation and Boltzmann transport, 5 runs (22 atoms): from 4 s (28 bands, 65 irreducible k-points) to 63 s (32 bands, 2,985 irreducible k-points) on 4 vCPUs (AMD EPYC), summing to 88 s.", "Together these used 16 vCPU-hours."]}}